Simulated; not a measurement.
{"formula": "CeS", "space_group": "Fm-3m", "property": "relaxed structure and ground state", "method": {"name": "r²SCAN0", "program": "dft", "in_general": "The crystal is relaxed with density functional theory in a plane-wave PAW code, using r²SCAN0, a hybrid of r²SCAN with a quarter of exact exchange, with spin. DFT starts from a learned potential's guess (PET-MAD or PET-OMat) where that lies near the starting structure, and from the starting structure too where the guess goes far. A few collinear magnetic orders are tried wherever a moment survives, and the relaxation keeps the starting symmetry unless such an order lowers it. All this is at 0 K, for perfectly ordered crystals, without zero-point energy, spin–orbit coupling, a Hubbard U or long-range dispersion forces. Here r²SCAN relaxes each crystal first and searches its magnetic orders. r²SCAN0 then relaxes it again on a coarser k-mesh, and its energy is corrected to the usual mesh by the change that r²SCAN shows between the two. In HSE06, where we tested it, that leaves an error of about 2 meV per atom in an insulator, and up to 20 in a metal. Where both functionals give a crystal no moments and a gap of over 0.15 eV, and r²SCAN shows that the coarser mesh displaces its structure, that is corrected in the same way.", "caveats": ["Elemental Ce has several states of the f electrons in r²SCAN0, and we haven't checked that the lowest is found. So a formation energy is less sure than usual."]}, "notes": ["Ce's 4f electrons are in the valence. Functionals often place such levels poorly, and we haven't tested r²SCAN0 on them.", "r²SCAN0 began from r²SCAN's result, and ran on a coarser k-mesh. Its energy is corrected to the usual mesh by the change that r²SCAN shows between the two, which in a metal leaves it uncertain by 5 to 20 meV per atom.", "Elemental Ce has several states of the f electrons in r²SCAN0, and we haven't checked that the lowest is found. So a formation energy is less sure than usual."], "caution": "Some of these results are doubtful; see the notes after them.", "values": {"volume_Å3_per_atom": 24.45, "density_g_per_cm3": 5.85, "formation_energy_eV_per_atom": -2.537, "band_gap_eV": 0.0, "magnetic_order": "antiferromagnetic", "net_spin_moment_μB_per_formula_unit": 0.0, "largest_atomic_spin_moment_μB": 1.05}, "structure": {"cell": {"a": 5.805}, "sites": [["Ce", "4a", 0, 0, 0], ["S", "4b", 0.5, 0.5, 0.5]], "relaxed_in": "r²SCAN0", "starting_structure": "a measured one from the Crystallography Open Database", "before_relaxation": {"space_group": "Fm-3m", "cell": {"a": 5.778}, "sites": [["Ce", "4a", 0, 0, 0], ["S", "4b", 0.5, 0.5, 0.5]]}}, "measured": ["Measured at an unlisted temperature: a = 5.778 Å (Wyckoff, Crystal Structures, volume 1, 1963; COD 9008614). The relaxed volume is 1.4% larger."], "notes_on_the_results": {"notes": ["Relaxed CeS: space group Fm-3m, 2 atoms in the primitive cell, 24.45 Å³ per atom, 5.85 g/cm³", "Neighbours: Ce has 6 S at 2.90 Å [CeS₆ octahedron]. S has 6 Ce at 2.90 Å.", "Formation energy: −2.537 eV per atom, from distorted fcc Ce (space group I4/mmm, ferromagnetic in the lowest state that our search found in r²SCAN0) and orthorhombic S₈ (space group Fddd).", "Magnetism: antiferromagnetic, with no net moment. Spins are opposed in 2/3 of the Ce–Ce pairs at 4.10 Å and in 1/3 at 5.80 Å. The pairs that S bridges at over 140° are Ce–S–Ce at 5.80 Å (180°), 1/3 opposed. The moments within atomic spheres, whose radii are about 0.4 of each atom's shortest bond and so grow with it, are Ce ±1.05 μB. This order is the lowest that a search in r²SCAN found from five collinear starts. In r²SCAN itself, the best order with opposed spins lies 13.1 meV per Ce below parallel spins.", "A second start, from d or f orbitals that a U had ordered, didn't converge. So a lower state with a gap may have been missed, which can lie 0.1 eV per atom or more below this one.", "r²SCAN had relaxed the crystal to 24.49 Å³ per atom.", "Band gap (r²SCAN0): none, so it is a metal. The run keeps the crystal's symmetry, so it would miss a gap that needs orbitals or charges to order."], "on_the_method": {"caveats": ["A second start, from d or f orbitals that a U had ordered, didn't converge. So a lower state with a gap may have been missed, which can lie 0.1 eV per atom or more below this one."]}}, "run_times": {"this_calculation": ["r²SCAN single point, 9 runs: from 2 s (2 atoms, 10×10×10 k-mesh, light settings) to 1.9 min (8 atoms, 432 k-points, spin-polarised) on 4 vCPUs, summing to 4.0 min.", "r²SCAN single point (8 atoms, 1,024 k-points, spin-polarised): 57 s on 16 vCPUs (Intel Xeon).", "r²SCAN relaxation, 2 runs (2 atoms, spin-polarised): 22 s (2,000 k-points, 6 steps) and 28 s (16×16×16 k-mesh, 4 steps) on 4 vCPUs (AMD EPYC).", "r²SCAN relaxation (4 atoms, 2,048 k-points, spin-polarised, 4 steps): 56 s on 16 vCPUs (AMD EPYC).", "r²SCAN+U single point, 14 runs: from 3 s (2 atoms, 6×6×6 k-mesh, spin-polarised) to 34 s (4 atoms, 2,048 k-points, spin-polarised) on 4 vCPUs, summing to 2.6 min.", "r²SCAN+U single point (8 atoms, 1,024 k-points, spin-polarised): 53 s on 16 vCPUs (Intel Xeon).", "r²SCAN+U search for the lowest filling of the orbitals, 2 runs (spin-polarised, light settings): 8 s (8 atoms, 16 k-points) and 11 s (2 atoms, 4×4×4 k-mesh) on 4 vCPUs.", "r²SCAN0 single point (8 atoms, 256 k-points, spin-polarised): 6.0 min on 16 vCPUs (AMD EPYC).", "PBEsol+U single point, 4 runs (spin-polarised): from 2 s (2 atoms, 4×4×4 k-mesh) to 18 s (8 atoms, 16 k-points) on 4 vCPUs, summing to 28 s.", "PBEsol+U search for the lowest filling of the orbitals, 2 runs (spin-polarised, light settings): 3 s (2 atoms, 4×4×4 k-mesh) and 16 s (8 atoms, 16 k-points) on 4 vCPUs (AMD EPYC).", "r²SCAN0 single point, with its SCF unconverged, 6 runs (spin-polarised): from 13 s (2 atoms, 1,024 k-points) to 29 min (8 atoms, 256 k-points) on 16 vCPUs, summing to 43 min.", "r²SCAN0 relaxation (8 atoms, 256 k-points, spin-polarised, 4 steps): 29 min on 16 vCPUs (AMD EPYC).", "Together these used 22 vCPU-hours."]}}